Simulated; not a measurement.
{"material": "amorphous Ge₄₈Se₃₂S₂₀", "nominal_atomic_percent": {"Ge": 48.0, "S": 20.0, "Se": 32.0}, "how_its_cells_were_made": "A learned potential (a NEP) cooled 6 melts of about 100 atoms (starting temperature 1200 K) at 0.7 K/ps, under 0.3 GPa, and another, PET-MAD, annealed them. VASP, in r²SCAN+rVV10 without spin, then relaxed each glass's atoms and volume at 0 K. The melts were cooled under a load, which was chosen to bring six trial glasses near their measured densities. So fast a quench leaves more disorder than a real glass has, and the composition may really crystallise or unmix.", "cell": "Number 1 of 6. One cell's values scatter about the glass's.", "atoms_in_the_cell": {"Ge": 48, "S": 20, "Se": 32}, "structure": {"method": "A learned potential's quench, last relaxed in r²SCAN+rVV10 by our DFT code.", "cubic_cell_side_angstrom": 13.654, "positions_angstrom": {"Ge": [[4.84, 6.46, 1.69], [11.27, 5.25, 2.87], [5.56, 2.84, 0.98], [2.71, 4.95, 13.25], [2.33, 9.37, 1.38], [6.32, 4.74, 9.29], [5.54, 9.87, 7.2], [5.58, 10.77, 10.59], [2.54, 11.56, 0.07], [3.55, 10.56, 4.29], [0.35, 4.0, 0.45], [9.76, 2.63, 5.58], [6.17, 3.29, 6.46], [11.38, 12.97, 3.69], [5.17, 0.09, 3.18], [10.67, 7.1, 5.62], [3.22, 10.92, 11.41], [6.88, 0.27, 5.18], [8.75, 8.16, 0.62], [12.01, 9.77, 1.98], [7.31, 12.14, 11.84], [10.47, 10.64, 4.09], [0.1, 5.34, 6.02], [8.64, 1.82, 11.3], [0.29, 4.07, 10.66], [0.93, 12.7, 2.84], [6.41, 10.42, 1.79], [6.08, 8.22, 3.0], [4.62, 4.13, 4.11], [0.34, 8.89, 11.85], [4.67, 12.07, 1.3], [3.11, 7.41, 5.49], [0.15, 11.75, 6.47], [11.37, 4.08, 11.13], [10.02, 9.83, 7.98], [8.56, 8.51, 10.56], [6.98, 0.81, 1.18], [2.71, 1.17, 11.81], [9.3, 5.75, 11.06], [6.25, 7.56, 8.06], [12.43, 3.16, 3.45], [0.12, 11.38, 9.63], [3.3, 0.77, 6.92], [11.42, 5.93, 0.4], [9.52, 12.09, 13.39], [8.87, 11.01, 5.99], [2.9, 4.14, 7.93], [12.09, 8.41, 8.81]], "S": [[0.84, 3.38, 8.57], [0.42, 9.44, 8.46], [0.65, 2.43, 12.22], [4.09, 2.07, 2.6], [13.31, 13.46, 4.81], [12.68, 3.28, 5.67], [5.67, 0.94, 7.0], [7.89, 3.73, 7.91], [7.51, 2.41, 4.56], [4.22, 6.69, 13.25], [4.49, 3.12, 9.11], [3.32, 9.74, 6.5], [1.83, 0.02, 13.64], [12.43, 7.55, 10.91], [2.47, 8.82, 11.11], [9.07, 6.05, 13.5], [5.65, 13.31, 13.28], [8.69, 7.88, 8.19], [5.65, 11.66, 8.55], [13.18, 10.98, 11.75]], "Se": [[8.39, 11.82, 2.03], [7.19, 0.33, 10.25], [0.66, 2.37, 2.3], [6.76, 9.14, 13.44], [7.54, 3.97, 11.47], [3.22, 6.5, 7.87], [2.95, 5.56, 2.83], [10.52, 1.62, 3.25], [12.71, 6.79, 4.06], [5.64, 7.11, 5.08], [6.55, 4.76, 1.97], [1.17, 10.17, 3.51], [0.31, 8.24, 0.47], [4.32, 3.13, 12.62], [5.9, 8.37, 10.43], [11.88, 6.2, 7.68], [10.56, 9.43, 13.55], [9.05, 1.14, 13.62], [1.91, 5.72, 11.07], [3.28, 13.08, 4.68], [12.05, 10.04, 5.85], [11.29, 3.52, 13.47], [10.72, 1.94, 10.2], [12.32, 12.28, 1.5], [12.44, 12.78, 8.36], [8.48, 7.8, 2.93], [6.55, 10.86, 5.24], [2.72, 3.04, 5.79], [2.28, 12.33, 9.7], [9.42, 10.87, 10.06], [9.5, 5.0, 4.56], [8.91, 13.35, 6.42]]}}, "density": {"method": "The volume that VASP's r²SCAN+rVV10 gave after the learned potential's quench.", "known_error": "It was about 4% under the measured density in 32 chalcogenide glasses and films.", "g_per_cm3": 4.34}, "thermal_conductivity": {"method": "Calculated by the harmonic theory of Allen and Feldman, in r²SCAN+rVV10 without spin, by our plane-wave PAW DFT code. That relaxed the cell's atoms again at its volume, to 0.003 eV/Å, and found its force constants by perturbation theory, at 300 eV and Γ. They were interpolated to 4×4×4 wavevectors, with the long-ranged forces of the Born charges. A mode's diffusivity sums its couplings to the others by the heat flux, and we gave that sum's delta function a Gaussian's standard deviation of 0.48 meV, which is four spacings of the lower half of the modes. The modes have Bose–Einstein statistics, and the structure is frozen at every temperature. Anharmonicity, the long free paths of sound waves, any electrons' heat and a film's interfaces are left out.", "known_error": "It usually reads low, and it failed its check on changes. For about 35 chalcogenide glasses and films at room temperature, it gave a median of about 0.75 of the measured value, and 0.6 to 1.15 for eight in ten. Most bulk selenides read about 0.7, as did Ge₂Sb₂Te₅, the best-measured film, while one laboratory's films and two Te-rich glasses mostly read high. It followed the changes among bulk Ge–Ga–Se glasses, but among like tellurides it did worse than assuming none. Other temperatures are unchecked, and many such glasses soften or crystallise below 600 K.", "at_300_k_w_per_m_k": 0.221, "along_x_y_and_z_at_300_k_w_per_m_k": [0.215, 0.218, 0.231], "by_temperature_w_per_m_k": {"100 K": 0.19, "150 K": 0.208, "200 K": 0.215, "250 K": 0.219, "300 K": 0.221, "400 K": 0.224, "500 K": 0.225, "600 K": 0.225}}, "dielectric_response": {"method": "Perturbation theory in r²SCAN+rVV10 by our DFT code, on one shifted k-point, with the ions' part from the harmonic modes at Γ. One soft mode can dominate that part in a cell.", "known_error": "These weren't checked against measurements, and defect levels in a quenched cell's gap can inflate them. In 99 chalcogenide cells the electronic constant was a median 6% above that of a method in VASP, and the static one 9%. In this cell, the program warned that the k-points may be too few for this response.", "electronic_dielectric_constant": 10.6, "static_dielectric_constant": 21.9, "mean_born_charges_e": {"Ge": 2.2, "S": -2.14, "Se": -1.97}}, "run_times": ["r²SCAN+rVV10 relaxation, perturbation theory with a field and Allen–Feldman sums in our DFT code (100 atoms): 1,047 s on 16 vCPUs (Intel Xeon)."]}